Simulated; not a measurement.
{"material": "Two layers of WSi₂N₄, parallel", "series": ["Two layers of WSi₂N₄, parallel: the biaxial strain changes", "Two layers of WSi₂N₄, parallel: the vertical pressure changes", "One layer on WSi₂N₄, parallel, on a common lattice: the upper layer changes", "WSi₂N₄ on one layer, parallel, on a common lattice: the lower layer changes", "Bilayers of one compound, of MoSi₂N₄'s type, in which one layer is the mirror image of the other: the compound changes"], "method": "Plane-wave PAW DFT in VASP, with static nuclei and a dipole correction, for a free-standing stack. It's relaxed in r²SCAN+rVV10 at 550 eV and 15×15 k-points, and again in each of rev-vdW-DF2, optB86b-vdW and LDA, on that method's own lattice. The lattice is the lone layer's. HSE06-D3(BJ) gives single points on the r²SCAN+rVV10 structures, at 450 eV and 6×6 k-points. Levels are generalised Kohn–Sham ones, on the mesh and the lines of symmetry, or for HSE06 on its mesh and at the main method's edges and valleys. Spin–orbit coupling is left out unless it's named, and starts with spin were tried in r²SCAN+rVV10. Each layer's type of structure is assumed, and it may never have been made in that form. The whole upper layer is shifted along the cell's long diagonal, and at each shift only its mean place in the plane is held. Each stacking keeps its symmetry, which in the hollows is threefold. Barriers and stresses are read from a Fourier series through those energies and slopes. Real bilayers switch by moving their walls, so the barrier gives no coercive field. The FFT grids are set by hand, so that compared runs share them, and VASP warns wherever one is under its accurate size.", "definitions": "In the eclipsed stacking the facing anions lie over each other, and the hollow ones are a third and two thirds of the cell's long diagonal from it. A stacking's letters are its planes' sites from the bottom, with capitals for the anions and a space between layers. Two layers are parallel if the sites run the same way from the first plane of each to its second. The binding energy is against the layers alone on the same lattice, per area of one interface, and a spacing is between the facing planes of atoms. The potential's step is the electrostatic potential in the vacuum above less that below, and so is positive where the dipole points up. An electron's vacuum level is that much higher below than above. The polarisation is the dipole per area, which is ε₀ times the step. The moved electrons are those that cross the middle of a gap as the layers are put together.", "known_errors": ["Against measurements, r²SCAN+rVV10's mean absolute error, as a share of their mean, is 16% for the steps of BN's and four dichalcogenides' parallel stacks of 2 to 6 layers (chiefly Wang et al., arXiv:2108.07659, and Cao et al., arXiv:2407.20303; 14 values, mostly too low; 18% in changes between like cases, with 13 of 16 the right way; mark met); 2.8% for a BN bilayer's steps up to 1.7 GPa (arXiv:2609.30491; 5 values, mostly too high; 13% in changes between like cases, with 10 of 10 the right way; mark met); 6% for the splittings at K between the layers of WSe₂ (2 values; 36% in changes between like cases, with 1 of 1 the right way; mark met); 7% for bilayers' shear modes (10 values, mostly too low; 29% in changes between like cases, with 4 of 4 the right way; mark met); 6% for their breathing modes (7 values, mostly too low; 48% in changes between like cases, with 5 of 5 the right way; mark met); 51% for a shear wall's width in WS₂ (Weston et al., arXiv:1911.12664, who don't define it; 1 value, too high; mark missed); 0.3% for hexagonal layers' lattice constants, against their bulk crystals' (11 values, mostly too high; 2.2% in changes between like cases, with 53 of 53 the right way; mark met); 1.6% for the distances between layers' middles, against their bulk crystals' (13 values, mostly too high; 3.4% in changes between like cases, with 67 of 67 the right way; mark met). The marks are our own, and were set beforehand.", "Barriers and binding energies weren't checked against measurements. In an early sample of these bilayers, the bridge's energy differs from the RPA's by 6% (40 cases, and 30% at worst) in r²SCAN+rVV10, and by 77% (40 cases, mostly above, and 124% at worst) in HSE06-D3(BJ). Neither the RPA nor HSE06-D3(BJ) has its own spacings, on which that energy depends steeply.", "The LDA has no long-range dispersion. Its binding energies in an early sample of bilayers differ from r²SCAN+rVV10's by 34% (144 cases, mostly below, and 50% at worst).", "In an early sample, Quantum ESPRESSO differs from VASP by 7% (47 cases, mostly below, and at worst −9.9 against +1.9 mV) in the step, and 11% (56 cases, mostly below, and 18% at worst) in the bridge's energy. Each such percentage is the sum of the differences' sizes over the sum of the values'. A later case can differ by more than the sample's worst.", "A Janus layer's own step differs between the codes through Quantum ESPRESSO's potentials, which were made for PBE. In one MoSSe layer its step is 11% under VASP's with PseudoDojo's and 5% over with SG15's, while harder potentials move VASP's by under 2%.", "Band edges and gaps weren't checked against measurements. These methods' gaps, HSE06's included, are usually under a free layer's quasiparticle gap."], "layers_from_the_bottom": [{"layer": "WSi₂N₄", "structure": "of MoSi₂N₄'s type", "r²SCAN+rVV10": {"own_lattice_constant_A": 2.895, "strain_percent": 0.0, "size_of_its_own_step_V": 0.0}}], "symmetry": "The two hollow stackings are each other's mirror images, with the same energy and opposite dipoles. So only the first is listed, and the bridge and the eclipsed stacking have no vertical dipole.", "lattice_constant_A": {"r²SCAN+rVV10": 2.895, "rev-vdW-DF2": 2.909, "optB86b-vdW": 2.908, "LDA": 2.885}, "binding_energy_in_the_lower_hollow_meV_per_A2": {"r²SCAN+rVV10": 27.21, "LDA": 9.59}, "stackings": {"first hollow": {"sites": "AbBcBbA BcCaCcB", "spacing_A": {"r²SCAN+rVV10": 2.994, "rev-vdW-DF2": 2.999, "optB86b-vdW": 2.991, "LDA": 3.004}, "potential's_step_mV": {"r²SCAN+rVV10": 133.6, "rev-vdW-DF2": 139.2, "optB86b-vdW": 141.0, "LDA": 138.7, "HSE06-D3(BJ)": 129.3}, "upward_force_left_on_the_upper_layer_eV_per_A_per_cell": {"HSE06-D3(BJ)": -0.073}, "electrons_moved_up_1e12_per_cm2": {"r²SCAN+rVV10": [-2.7]}, "rise_of_the_mean_potential_at_the_atoms_between_the_layers_mV": {"r²SCAN+rVV10": 130.3, "rev-vdW-DF2": 135.7, "rev-vdW-DF2 with spin–orbit coupling": 135.7, "optB86b-vdW": 137.4, "LDA": 135.1, "HSE06": 126.1}, "shear_mode_of_rigid_layers_per_cm": {"r²SCAN+rVV10": 15.6, "rev-vdW-DF2": 14.8, "optB86b-vdW": 15.0, "LDA": 14.1}, "breathing_mode_of_rigid_layers_per_cm": {"r²SCAN+rVV10": 28.5, "rev-vdW-DF2": 27.2, "optB86b-vdW": 27.5, "LDA": 23.2}, "gap_eV": {"r²SCAN+rVV10": 2.115, "rev-vdW-DF2": 1.931, "rev-vdW-DF2 with spin–orbit coupling": 1.903, "optB86b-vdW": 1.933, "LDA": 1.918, "HSE06": 2.596}, "valence_and_conduction_edges_against_the_vacuum_above_eV": {"r²SCAN+rVV10": [-5.074, -2.959], "rev-vdW-DF2": [-5.207, -3.275], "rev-vdW-DF2 with spin–orbit coupling": [-5.222, -3.319], "optB86b-vdW": [-5.166, -3.232], "LDA": [-5.196, -3.278], "HSE06": [-5.42, -2.824]}, "their_places": {"r²SCAN+rVV10": ["Γ, with 92% and 8% on the layers from the bottom", "K, with 0% and 100% on the layers from the bottom"], "rev-vdW-DF2 with spin–orbit coupling": ["Γ, with 92% and 8% on the layers from the bottom", "K, with 0% and 100% on the layers from the bottom"], "HSE06": ["Γ, with 92% and 8% on the layers from the bottom", "K, with 0% and 100% on the layers from the bottom"]}}, "bridge": {"sites": "midway between the hollows", "energy_over_the_first_hollow_meV_per_cell": {"r²SCAN+rVV10": 12.71, "LDA": 9.97, "HSE06-D3(BJ)": 17.88}, "spacing_A": {"r²SCAN+rVV10": 3.076, "LDA": 3.108}, "upward_force_left_on_the_upper_layer_eV_per_A_per_cell": {"HSE06-D3(BJ)": -0.077}}, "eclipsed": {"sites": "AbBcBbA AbBcBbA", "energy_over_the_first_hollow_meV_per_cell": {"r²SCAN+rVV10": 64.37, "rev-vdW-DF2": 57.38, "optB86b-vdW": 58.87, "LDA": 41.84, "HSE06-D3(BJ)": 92.59}, "spacing_A": {"r²SCAN+rVV10": 3.493, "rev-vdW-DF2": 3.483, "optB86b-vdW": 3.47, "LDA": 3.636}, "upward_force_left_on_the_upper_layer_eV_per_A_per_cell": {"HSE06-D3(BJ)": -0.068}}}, "sliding_between_the_hollows": {"change_in_the_step_from_the_first_to_the_second_mV": {"r²SCAN+rVV10": -267.2, "rev-vdW-DF2": -278.4, "optB86b-vdW": -282.0, "LDA": -277.3, "HSE06-D3(BJ)": -258.6}, "half_the_change_in_polarisation_pC_per_m": {"r²SCAN+rVV10": 1.183, "rev-vdW-DF2": 1.232, "optB86b-vdW": 1.249, "LDA": 1.228, "HSE06-D3(BJ)": 1.145}, "methods_agree_on_that_change's_sign": "yes", "barrier_from_the_lower_hollow_meV_per_cell": {"r²SCAN+rVV10": 12.71, "LDA": 9.97}, "barrier_from_the_lower_hollow_meV_per_A2": {"r²SCAN+rVV10": 1.751, "LDA": 1.383}, "largest_shear_stress_out_of_the_lower_hollow_MPa": {"r²SCAN+rVV10": 524.0, "rev-vdW-DF2": 472.0, "optB86b-vdW": 481.0, "LDA": 421.0}}, "lone_wall_between_opposite_domains": {"model": "These are worked out from each method's sliding curve and the layer's stiffness, by the continuum Frenkel–Kontorova model of two flat sheets that share the strain, and not from a cell with a wall in it. A shear wall runs along the slip, and a tensile one across it. The width is the slip over its steepest gradient.", "layer's_C11_and_C12_N_per_m": {"r²SCAN+rVV10": [601.3, 168.4], "rev-vdW-DF2": [558.6, 156.1], "optB86b-vdW": [559.0, 156.9], "LDA": [579.2, 169.4]}, "shear_wall's_energy_eV_per_nm": {"r²SCAN+rVV10": 1.699, "rev-vdW-DF2": 1.567, "optB86b-vdW": 1.579, "LDA": 1.475}, "shear_wall's_width_nm": {"r²SCAN+rVV10": 7.34, "rev-vdW-DF2": 7.48, "optB86b-vdW": 7.4, "LDA": 8.01}, "tensile_wall's_energy_eV_per_nm": {"r²SCAN+rVV10": 2.832, "rev-vdW-DF2": 2.61, "optB86b-vdW": 2.633, "LDA": 2.48}, "tensile_wall's_width_nm": {"r²SCAN+rVV10": 12.24, "rev-vdW-DF2": 12.46, "optB86b-vdW": 12.35, "LDA": 13.46}}, "r²SCAN+rVV10_along_the_long_diagonal": {"shift_from_the_eclipsed_stacking_A": [0.0, 0.836, 1.672, 2.089, 2.507], "energy_meV_per_cell": [64.37, 38.24, 0.0, 7.03, 12.71], "spacing_A": [3.493, 3.254, 2.994, 3.042, 3.076], "potential's_step_mV": [0.0, 26.7, 133.6, 87.5, 0.0]}, "r²SCAN+rVV10_structure_in_the_first_hollow": {"cell_A": [[2.5073, -1.4476, 0.0], [2.5073, 1.4476, 0.0], [0.0, 0.0, 32.0]], "fractional_positions": {"N": "0.0000 0.0000 0.2357; 0.3333 0.3333 0.3053; 0.3333 0.3333 0.3838; 0.0000 0.0000 0.4532; 0.3333 0.3333 0.5468; 0.6667 0.6667 0.6162; 0.6667 0.6667 0.6947; 0.3333 0.3333 0.7643", "Si": "0.3333 0.3333 0.2511; 0.3333 0.3333 0.4379; 0.6667 0.6667 0.5621; 0.6667 0.6667 0.7489", "W": "0.6667 0.6667 0.3445; 0.0000 0.0000 0.6555"}}, "run_times": ["r²SCAN+rVV10 relaxation in VASP, 7 runs (7 to 14 atoms): 114 to 1,004 s each on 16 vCPUs (AMD EPYC).", "r²SCAN+rVV10 relaxation in VASP, 4 runs (14 atoms): 668 to 1,092 s each on 32 vCPUs (AMD EPYC, Intel Xeon).", "r²SCAN+rVV10 single point and bands in VASP (14 atoms): 348 s on 32 vCPUs (AMD EPYC).", "r²SCAN+rVV10 single points in VASP (14 atoms): 1,322 s on 16 vCPUs (AMD EPYC).", "rev-vdW-DF2 relaxation in VASP, 2 runs (7 atoms): 73 to 322 s each on 8 vCPUs (AMD EPYC).", "rev-vdW-DF2 relaxation in VASP, 7 runs (7 to 14 atoms): 170 to 952 s each on 16 vCPUs (AMD EPYC, Intel Xeon).", "rev-vdW-DF2 single point and bands in VASP (14 atoms): 163 s on 32 vCPUs (AMD EPYC).", "rev-vdW-DF2 single point and bands with spin–orbit coupling in VASP (14 atoms): 957 s on 32 vCPUs (Intel Xeon).", "rev-vdW-DF2 single points in VASP (14 atoms): 779 s on 16 vCPUs (AMD EPYC).", "optB86b-vdW relaxation in VASP, 2 runs (7 atoms): 78 to 283 s each on 8 vCPUs (AMD EPYC).", "optB86b-vdW relaxation in VASP, 7 runs (7 to 14 atoms): 262 to 919 s each on 16 vCPUs (AMD EPYC).", "optB86b-vdW single point and bands in VASP (14 atoms): 167 s on 32 vCPUs (AMD EPYC).", "optB86b-vdW single points in VASP (14 atoms): 829 s on 16 vCPUs (AMD EPYC).", "LDA relaxation in VASP, 2 runs (7 atoms): 40 to 152 s each on 8 vCPUs (AMD EPYC, Intel Xeon).", "LDA relaxation in VASP, 7 runs (7 to 14 atoms): 121 to 751 s each on 16 vCPUs (AMD EPYC, Intel Xeon).", "LDA single point and bands in VASP (14 atoms): 142 s on 32 vCPUs (AMD EPYC).", "LDA single points in VASP (14 atoms): 514 s on 16 vCPUs (AMD EPYC).", "HSE06-D3(BJ) single point in VASP, 3 runs (14 atoms): 569 to 1,599 s each on 32 vCPUs (AMD EPYC).", "r²SCAN+rVV10 single points with spin in VASP (14 atoms): 699 s on 16 vCPUs (AMD EPYC).", "r²SCAN+rVV10 single points of the layers, together and alone, in VASP (14 atoms): 402 s on 16 vCPUs (AMD EPYC)."]}